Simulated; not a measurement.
{"formula": "RbIO4", "space_group": "I4_1/a", "property": "point defect", "of": {"defect": "Ba on Rb's site"}, "method": {"name": "HSE06 supercell at one k-point, with the atoms held where r²SCAN left them after a search in PBEsol, and corrected for its size", "program": "VASP 6.6.1, with our DFT code for the band gap and the permittivities, and pydefect 0.10.1 for the correction"}, "notes": ["Charges from +1 to −1 were calculated, in a supercell of 60 atoms whose images lie 11.4 Å apart. There, at one mean-value k-point, away from Γ, VASP relaxed ten defect structures with PBEsol, and then, with r²SCAN, the best at each charge that the defect held. A relaxation stops, often at its first step in the second functional, once it is predicted to gain under 4 meV more in the first or 8 meV in the second, and that gain is counted. One that runs out of steps may have up to 50 meV left. The size correction (after Kumagai and Oba) uses a static permittivity of 4.9 to 5.6 by axis.", "Only the nearest neighbours are listed, so longer bonds may be left out.", "The remaining notes are on the crystal's structure and ground state.", "The gap in r²SCAN is typically 20 to 30% too narrow, by our tests."], "caution": "Some of these results are doubtful; see the notes after them.", "structure": {"origin_choice": 2, "cell": {"a": 5.954, "c": 12.894}, "sites": [["Rb", "4a", 0, 0.25, 0.125], ["I", "4b", 0, 0.25, 0.625], ["O", "16f", 0.1263, 0.0386, 0.7027]], "relaxed_in": "r²SCAN", "starting_structure": "a measured one from the Crystallography Open Database"}, "values": {"host_band_gap_eV": 4.57, "stable_charges": [1, 0], "further_charges_may_be_stable": true, "transition_levels": [{"charges": "+1/0", "above_valence_band_eV": null, "below_conduction_band_eV": null}]}, "ground_state": {"method": "r²SCAN", "program": "our DFT code", "energy_above_hull_meV_per_atom": 93, "magnetic_order": "none"}, "notes_on_the_results": {"notes": ["VASP then ran HSE06 on two of the defect's structures and on the perfect cell, with the atoms held. Those are the states that were stable in r²SCAN or might become so, and the hybrid hasn't tested any other charge. The valence-band top is the perfect cell's highest level, moved by r²SCAN's step from its k-point to the true top, and the gap of 4.6 eV is HSE06's by our DFT code. These values leave out spin–orbit coupling, which hardly changes the ground state's gap.", "As the Fermi level rises through the gap, the defect's charge goes from +1 to 0. (+1/0) isn't settled: at a charge of 0, the study in r²SCAN, with self-interaction taken out, traps its electron, and the hybrid binds it less than that study does, and by under 0.6 eV if at all, on a structure from that study. It isn't known whether the defect can turn negative.", "Counting from the valence-band top, the study from r²SCAN's energies, in the same gap, has (+1/0) at 3.18 eV. That study's energy at a charge of 0 isn't plain r²SCAN's, whose self-interaction tends to spread a carrier. The trapped electron's energy is taken from its orbital, as calculated in the same structure without that carrier. Not all of that study's levels are settled.", "At a charge of +1, it has 8 O at 2.77 to 2.83 Å, where Rb had 8 O at 2.91 to 2.98 Å.", "With self-interaction taken out, the study in r²SCAN traps an electron 1.38 eV from the conduction-band bottom, at a charge of 0. Methods can differ by half an eV or more on such a carrier, even on one structure.", "At a charge of −1 the extra electrons spread widely from each of the search's usual starting structures that settled in PBEsol, whose conduction band lies too low. So four distorted starting structures were relaxed again at a k-point where that band lies 0.33 eV higher. None gave a settled structure with those electrons localised in the gap. A DX centre isn't ruled out.", "These further numbers aren't settled. A state at a charge of 0 isn't counted, since a carrier is bound less than in r²SCAN with its self-interaction taken out. If it is counted, then by HSE06's own states, at +1 and 0, (+1/0) lies 0.33 eV below the conduction-band bottom.", "No starting structure put a second electron into the first one's distortion, so a state with two may lie lower than any here, which would deepen its level or add one.", "HSE06 often makes so wide a gap too narrow, by a few tenths of an eV or, in the widest, by over 2 eV, so levels may lie further from one edge or both than is given, and one just inside the true gap may be missed."], "on_the_method": {"known_error": "Twenty donors' levels were 0.13 eV from measured ones on average, but the eight deeper than 0.1 eV were 0.3 off and the worst 1.2."}}, "run_times": {"this_property": ["Our DFT code, r²SCAN single point (12 atoms, 36 k-points): 10 s on 4 vCPUs (Intel Xeon).", "Our DFT code, HSE06 single point with band energies (12 atoms, 32 k-points, bands at 1 k-point): 41 s on 16 vCPUs (Intel Xeon).", "Our DFT code, r²SCAN single point with band energies (12 atoms, 75 k-points, bands at 4 k-points): 18 s on 4 vCPUs (Intel Xeon).", "Our DFT code, r²SCAN DFPT Γ-point phonons, permittivity and Born charges with their ground state (12 atoms, 36 k-points, further k-points of its own for the field's response): 31 s on 16 vCPUs (Intel Xeon).", "pydefect, finite-size charge corrections, 14 runs: 2 to 3 s each on 4 vCPUs, summing to 30 s.", "Its runs, timed or not, include those on the perfect crystal, and the semilocal search for the defect's structures."]}}